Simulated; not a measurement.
{"formula": "Ta4GeB3", "space_group": "P6_3/mmc", "property": "plasma frequency and Fermi velocity", "method": {"name": "r²SCAN", "program": "The DFT code and BoltzTraP2 26.3.1", "known_error": "In our tests on 28 metals, its plasma frequencies missed the measured ones by 13% in the median and were mostly too high, most of all in the magnets Fe and FeSn, at 1.7 and 2.6 times the measured."}, "notes": ["BoltzTraP2 interpolated the bands from 616 irreducible k-points. The sums over the Fermi surface are at 300 K, without spin–orbit coupling. The plasma frequency is Drude's, unscreened. All electrons are taken to have one mean free path λ, which isn't calculated. Correlations that make electrons heavier are left out."], "structure": {"cell": {"a": 3.263, "c": 23.183}, "sites": [["Ta", "4e", 0, 0, 0.1657], ["Ta", "4f", "1/3", "2/3", 0.0556], ["Ge", "2c", "1/3", "2/3", 0.25], ["B", "2a", 0, 0, 0], ["B", "4f", "1/3", "2/3", 0.6139]], "relaxed_in": "r²SCAN", "starting_structure": "a calculated one from the Open Quantum Materials Database"}, "values": {"plasma_frequency_eV": 4.26, "rms_fermi_velocity_1e5_m_per_s": 5.55, "resistivity_times_mean_free_path_1e-16_ohm_m2": 17.7, "lowest_plasma_frequency_eV": 3.78, "highest_plasma_frequency_eV": 5.08, "resistivity_times_mean_free_path_along_best_axis_1e-16_ohm_m2": 13.9, "resistivity_times_mean_free_path_along_worst_axis_1e-16_ohm_m2": 20.6}, "ground_state": {"method": "r²SCAN", "program": "dft", "energy_above_hull_meV_per_atom": 110, "magnetic_order": "none"}, "notes_on_the_results": {"notes": ["The plasma frequency is 3.78 eV in the ab plane and 5.08 along c, with a root mean square of 4.26. On their own k-mesh, these sums have 0.30 states per eV and atom at the Fermi level.", "The resistivity times λ is 20.6 × 10⁻¹⁶ Ω m² in the ab plane and 13.9 along c, with a harmonic mean of 17.7."]}, "run_times": {"this_property": ["r²SCAN single point with band energies, 7 runs (16 atoms, 288 k-points): from 4 s (bands at 48 k-points) to 36 s (bands at 320 k-points) on 16 vCPUs, summing to 1.8 min.", "BoltzTraP2, band interpolation and Boltzmann transport, 4 runs (16 atoms, 8 bands): from 6 s (88 irreducible k-points) to 10 s (616 irreducible k-points) on 4 vCPUs (AMD EPYC), summing to 33 s.", "Together these used 32 vCPU-minutes."]}}